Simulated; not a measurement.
{"formula": "CsCu2I3", "space_group": "Cmcm", "property": "each d shell's own U and V, and the gap and moments with them", "method": {"name": "linear response for U and V, starting from the crystal as relaxed in r²SCAN+rVV10", "program": "dft", "settings": {"element": "Cu"}, "run_in": "PBEsol+U+V", "as_run": ["Linear response in the DFT code, in PBEsol, gives this crystal no U. Cu has a full d shell, with every orbital at least 97% filled, and a full shell barely responds to a shift of its levels, so that a U from it would mean nothing."], "in_general": "U, the repulsion within a d shell, and V, that with the ligands' p shells, come from their occupations' response to shifted levels, self-consistently in PBEsol, on the ground state's structure and magnetic order. A U belongs to its functional and orbitals, here the 2+ ions'. Gaps missed measured ones by 0.7 eV on average. A 3d oxide's valence top can be falsely O p, as in LiCoO₂. The DFT code calculates the states, their responses and each U and V. Our own scripts take means, gaps and orbitals' shares from its outputs, and the middle of any V that it gives only as a range."}, "values": {"mean_U_by_linear_response_in_eV": null, "mean_V_to_the_ligands_by_linear_response_in_eV": null, "band_gap_by_PBEsol+U+V_in_eV": null, "largest_moment_of_an_atom_by_PBEsol+U+V_in_μB": null, "d_share_of_the_valence-band_top_by_PBEsol+U+V_in_%": null}, "structure": {"cell": {"a": 10.077, "b": 13.066, "c": 6.178}, "sites": [["Cs", "4c", 0, 0.1625, 0.25], ["Cu", "8e", 0.3709, 0, 0], ["I", "4c", 0, 0.63, 0.25], ["I", "8g", 0.2219, 0.8846, 0.25]], "relaxed_in": "r²SCAN+rVV10", "starting_structure": "a measured one from the Crystallography Open Database"}, "notes_on_the_results": {"notes": ["Linear response in the DFT code, in PBEsol, gives this crystal no U. Cu has a full d shell, with every orbital at least 97% filled, and a full shell barely responds to a shift of its levels, so that a U from it would mean nothing."]}, "run_times": {"this_calculation": ["PBEsol+U+V ground state (12 atoms, 6 k-points): 3 s on 16 vCPUs (AMD EPYC)."]}}